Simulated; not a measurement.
{"formula": "Ba12Pt2Bi5", "space_group": "C2/m", "property": "magnetic ground state among collinear orders", "method": {"name": "r²SCAN+rVV10", "program": "dft", "known_error": "On metals with no moment on V to Ni or in an f shell in our tests, it told rightly whether a magnet has a net moment or is an antiferromagnet in 4 of 7, gave moments to 7 of 18 that have no magnetic order, and made weak magnets' moments several times too large. Its competing phases and elements may have used any of our builds. Put on one zero, their energies agreed within 0.13 meV per atom in nine of ten, but about one magnetic run in fifty ended in another state."}, "notes": ["The values with spin–orbit coupling rest on a further run, with no atom moved and the spins started along c. All the others leave it out."], "caution": "Some of these results are doubtful; see the notes after them.", "values": {"magnetic_order": "ferromagnetic", "kind_of_order_is_decided_in_this_method": true, "net_moment_μB_per_formula_unit": 0.98, "magnetisation_T": 0.012, "spin_polarisation_at_fermi_level_percent": -18, "with_spin_orbit": {"net_spin_moment_μB_per_formula_unit": 0.97}, "without_it_on_the_same_k_points": {"net_spin_moment_μB_per_formula_unit": 0.97}, "list_of_orders": [{"order": "parallel spins", "energy_meV_per_magnetic_atom": -3.6}, {"order": "no moments", "energy_meV_per_magnetic_atom": 19.2}]}, "structure": {"cell": {"a": 19.255, "b": 9.033, "c": 11.109, "beta": 106.69}, "sites": [["Ba", "4i", 0.0057, 0, 0.8166], ["Ba", "4i", 0.4978, 0, 0.7908], ["Ba", "8j", 0.1464, 0.2563, 0.5684], ["Ba", "8j", 0.1655, 0.2636, 0.0877], ["Pt", "4g", 0, 0.2587, 0], ["Bi", "2c", 0, 0, 0.5], ["Bi", "4i", 0.2983, 0, 0.6427], ["Bi", "4i", 0.3104, 0, 0.1619]], "relaxed_in": "r²SCAN+rVV10", "starting_structure": "a calculated one from the Alexandria database"}, "ground_state": {"method": "r²SCAN+rVV10", "program": "dft", "energy_above_hull_meV_per_atom": 100}, "notes_on_the_results": {"notes": ["By their coarse meshes of k-points, the list's energies can be several meV off.", "The polarisation is averaged over about 0.1 eV, and is negative since it favours the minority spin.", "The moment lies between the atoms. DFT often gives a metal weak moments that the real one lacks, so this one's may not be real.", "This is the lowest state found from nine collinear starts. The list's distances and energies, per magnetic atom, are from rougher runs with fewer k-points, on the structure relaxed from parallel spins. With the two compared states relaxed and with the full k-points, the best other state lies 19.1 meV per magnetic atom higher. Most of the moment lies outside the spheres of the atoms that count as magnetic, so these energies aren't couplings between those atoms' spins. The atoms that count as magnetic here are 5/6 of the Ba and 1/5 of the Bi.", "The majority spin has a gap of 0.10 eV, with the Fermi level within 0.05 eV of its lower edge.", "The ground state's bands, in r²SCAN+rVV10, touch or overlap only slightly, and that functional can close a real gap."]}}